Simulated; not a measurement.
{"formula": "La2Te", "space_group": "Cmcm", "property": "electric field gradients and quadrupole couplings", "method": {"name": "r²SCAN+rVV10", "program": "dft", "known_error": "In our tests on 74 crystals, 83 quadrupole couplings of various elements lay typically 10% from the measured ones, and within 25% four times in five, though small ones can be far off."}, "notes": ["The gradients are for atoms at rest. Vzz is the tensor's principal value of largest size. A coupling is the size of eQVzz/h, for the isotope's tabulated quadrupole moment Q (Stone, IAEA, INDC(NDS)-0833, 2021). A site's number counts its element's sites in the structure's order.", "Spin–orbit coupling is left out, which can move the gradients at and beside Te. In our tests it moved some heavy elements' by next to nothing, and Bi's in Bi₂Se₃ by over half."], "caution": "Some of these results are doubtful; see the notes after them.", "values": {"sites": {"La1": {"Vzz_1e21_V_per_m2": 20.1, "asymmetry": 0.14, "Vzz_axis": "at 18° to its shortest bond (to La)", "isotope": "139La", "quadrupole_coupling_size_MHz": 100.0, "highest_NQR_line_MHz": 21.4}, "La2": {"Vzz_1e21_V_per_m2": 2.24, "asymmetry": 0.67, "Vzz_axis": "along c", "isotope": "139La", "quadrupole_coupling_size_MHz": 11.1, "highest_NQR_line_MHz": 2.28}, "Te": {"Vzz_1e21_V_per_m2": -4.34, "asymmetry": 0.3}}}, "structure": {"cell": {"a": 4.149, "b": 14.818, "c": 6.47}, "sites": [["La", "4a", 0, 0, 0], ["La", "4c", 0, 0.3046, 0.25], ["Te", "4c", 0, 0.6378, 0.25]], "relaxed_in": "r²SCAN+rVV10", "starting_structure": "a calculated one from the Alexandria database"}, "ground_state": {"method": "r²SCAN+rVV10", "program": "dft", "energy_above_hull_meV_per_atom": 34, "magnetic_order": "none"}, "notes_on_the_results": {"notes": ["At Te, a coarser mesh of k-points may change the gradient by up to a quarter, or by 0.04 × 10²¹ V/m² where it is small.", "The remaining notes are on the crystal's structure and ground state.", "The crystal lies 34 meV per atom above another structure of this formula, one from Alexandria in space group I4/mmm."]}, "run_times": {"this_property": ["r²SCAN+rVV10 single point with electric field gradients, 2 runs (6 atoms): 9 s (900 k-points) and 17 s (2,058 k-points) on 16 vCPUs (AMD EPYC)."]}}